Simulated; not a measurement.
{"formula": "K3OI", "space_group": "Pm-3m", "property": "phonon spectrum", "method": {"name": "harmonic phonons by finite displacements in r²SCAN+rVV10", "program": "The DFT code for the forces and phonopy 4.13 for the interpolation, with our own scripts for the force constants and sums", "known_error": "In our tests of r²SCAN on insulators without moments, the highest optical frequency at Γ, without any longitudinal shift, was typically 1.3% from the measured one (91 crystals) and the entropy at 298 K 1.2% (62), with nine in ten within about 6 and 4%, but one soft polar mode was 30% too low."}, "notes": ["The force constants are from frozen waves at 10 distinct wavevectors, on a superlattice that is at least 20 Å across.", "The LO–TO splitting is from Born charges and ε∞ found by perturbation theory with r²SCAN.", "The optical frequencies at Γ are without the shift of the longitudinal modes.", "The sums over the modes are given whether or not the crystal survives to each temperature, and leave out anharmonicity and thermal expansion.", "An instability between the calculated wavevectors could be missed, as could a weak one to a uniform strain.", "The Debye temperature is that of a Debye spectrum with the same mean frequency, and can lie far from the usual one, which rests on the sound waves.", "The dispersion's lines are in the reciprocal axes of the conventional cell, and run from Γ up to the wave that doubles the primitive cell. A point with * is interpolated, which is least sure for the lowest branches, and can make a real mode imaginary. At ζ = 0 the longitudinal modes have their shift for that direction.", "The values leave out spin–orbit coupling.", "The remaining notes are on the crystal's structure and ground state.", "The gap in r²SCAN+rVV10 is typically 20 to 30% too narrow, by our tests."], "caution": "The crystal's structure or ground state is in some doubt; see the notes after the results.", "values": {"has_imaginary_modes": false, "highest_frequency_cm-1": 319, "optical_frequencies_at_gamma_cm-1": [77, 77, 77, 80, 80, 80, 135, 135, 135, 234, 234, 234], "highest_longitudinal_frequency_at_gamma_cm-1": 314, "frequencies_at_zone_boundary_cm-1": {"X": [50, 50, 63, 65, 65, 85, 93, 93, 117, 127, 127, 176, 237, 237, 319], "M": [56, 56, 56, 58, 90, 90, 95, 95, 110, 134, 136, 201, 238, 288, 288], "R": [56, 56, 56, 58, 58, 58, 120, 120, 120, 134, 134, 214, 292, 292, 292]}, "dispersion_cm-1": {"(ζ, 0, 0)": {"ζ = 0": [0, 0, 0, 77, 77, 80, 80, 80, 82, 135, 135, 153, 234, 234, 314], "ζ = 1/8*": [17, 17, 30, 76, 76, 80, 81, 81, 90, 134, 134, 155, 235, 235, 314], "ζ = 1/4": [32, 32, 49, 73, 73, 82, 85, 85, 106, 132, 132, 161, 236, 236, 316], "ζ = 3/8*": [44, 44, 60, 68, 68, 84, 91, 91, 115, 129, 129, 171, 236, 236, 318], "ζ = 1/2": [50, 50, 63, 65, 65, 85, 93, 93, 117, 127, 127, 176, 237, 237, 319]}, "(ζ, ζ, 0)": {"ζ = 0": [0, 0, 0, 77, 77, 80, 80, 80, 82, 135, 135, 153, 234, 234, 314], "ζ = 1/8*": [23, 26, 39, 77, 78, 81, 81, 82, 92, 133, 140, 156, 235, 239, 311], "ζ = 1/4": [42, 43, 57, 73, 78, 85, 87, 87, 114, 127, 144, 169, 237, 257, 304], "ζ = 3/8*": [52, 54, 58, 65, 83, 88, 92, 93, 117, 131, 139, 190, 238, 279, 294], "ζ = 1/2": [56, 56, 56, 58, 90, 90, 95, 95, 110, 134, 136, 201, 238, 288, 288]}, "(ζ, ζ, ζ)": {"ζ = 0": [0, 0, 0, 77, 77, 80, 80, 80, 82, 135, 135, 153, 234, 234, 314], "ζ = 1/8*": [30, 30, 45, 77, 78, 78, 87, 87, 91, 139, 139, 157, 240, 240, 308], "ζ = 1/4": [48, 48, 59, 70, 75, 75, 102, 102, 114, 142, 142, 173, 259, 259, 298], "ζ = 3/8*": [55, 55, 58, 62, 65, 65, 116, 116, 122, 137, 137, 199, 282, 282, 293], "ζ = 1/2": [56, 56, 56, 58, 58, 58, 120, 120, 120, 134, 134, 214, 292, 292, 292]}}, "density_of_states": {"bin_width_cm-1": 20, "percent_of_modes": [0, 2, 18, 16, 13, 8, 15, 3, 3, 2, 0, 3, 5, 3, 5, 3]}, "mean_frequency_cm-1": 130, "mean_frequency_by_element_cm-1": {"K": 113, "O": 253, "I": 57}, "debye_temperature_of_the_mean_frequency_K": 249, "widest_gap_cm-1": 20, "branch_groups": [{"branches": 11, "range_cm-1": [0, 144], "kinetic_energy_percent": {"K": 70, "I": 27}}, {"branches": 1, "range_cm-1": [153, 214], "kinetic_energy_percent": {"K": 92}}, {"branches": 3, "range_cm-1": [234, 319], "kinetic_energy_percent": {"O": 86, "K": 13}}], "zero_point_energy_meV_per_atom": 24.2, "vibrational_free_energy_meV_per_atom": {"50 K": 23, "100 K": 16, "200 K": -10, "298 K": -48, "600 K": -208, "1000 K": -479}, "vibrational_entropy_J_per_K_mol_atoms": {"50 K": 7.2, "100 K": 17.7, "200 K": 32.2, "298 K": 41.6, "600 K": 58.6, "1000 K": 71.3}, "isochoric_heat_capacity_J_per_K_mol_atoms": {"50 K": 11.6, "100 K": 18.5, "200 K": 22.8, "298 K": 23.9, "600 K": 24.7, "1000 K": 24.8}, "isochoric_specific_heat_at_298_K_J_per_g_K": 0.459, "mean_on_site_force_constant_N_per_m": {"K": 35, "O": 64, "I": 26}, "rms_displacement_along_one_axis_at_298_K_Å": {"K": 0.156, "O": 0.117, "I": 0.146}, "rms_displacement_along_one_axis_at_0_K_Å": {"K": 0.067, "O": 0.069, "I": 0.05}}, "structure": {"cell": {"a": 5.25}, "sites": [["K", "3c", 0, 0.5, 0.5], ["O", "1b", 0.5, 0.5, 0.5], ["I", "1a", 0, 0, 0]], "relaxed_in": "r²SCAN+rVV10", "starting_structure": "a measured one from the Crystallography Open Database"}, "ground_state": {"method": "r²SCAN+rVV10", "program": "dft", "energy_above_hull_meV_per_atom": 0, "magnetic_order": "none"}, "notes_on_the_results": {"notes": ["The zone's boundary is listed only where a wave doubles the cell. The softest mode there has 90% of its kinetic energy on I and 10% on K, and moves the atoms mostly across the wavevector. I moves furthest.", "The remaining notes are on the crystal's structure and ground state.", "Learned potentials relaxed some other structures of this formula and put them higher, and DFT didn't calculate them, so one may still be lower."]}, "run_times": {"this_property": ["r²SCAN+rVV10 single point, 5 runs (5 atoms, 256 k-points): 7 to 36 s each on 4 vCPUs (AMD EPYC), summing to 2.2 min.", "r²SCAN+rVV10 single point, 20 runs: from 15 s (10 atoms, 128 k-points) to 58 s (20 atoms, 64 k-points) on 16 vCPUs (AMD EPYC), summing to 11 min.", "r²SCAN DFPT permittivity and Born charges with their ground state (5 atoms, 5×5×5 k-mesh, further k-points of its own for the field's response): 18 s on 4 vCPUs (AMD EPYC).", "phonopy, phonon spectrum and thermal properties from given force constants (5 atoms): 3 s on 4 vCPUs (AMD EPYC).", "phonopy, phonon density of states from given force constants (5 atoms): 4 s on 4 vCPUs (AMD EPYC).", "phonopy, phonon dispersion from given force constants (5 atoms): 3 s on 4 vCPUs (AMD EPYC).", "Together these used 3.0 vCPU-hours."]}}